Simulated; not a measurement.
{"material": "amorphous GeO₂", "defect": "interstitial Ag", "method": "These results are calculated by density functional theory, in the hybrid HSE06 unless a key names another functional. The film is modelled by 6 periodic cells, with no surface, which were chosen from 11 for a low energy and a wide gap. First the learned potential PET-MAD-S 1.6 quenched them from the melt at about 60 K/ps, with springs to keep hot anions from pairing. r²SCAN then aged each by keeping whichever of over 100 local disturbances lowered it, and r²SCAN+rVV10 relaxed it to zero stress. Plain r²SCAN then relaxed its atoms once more. Each site is a random hollow of a cell. The film only relaxes about the defect, and isn't melted or annealed with it, so an impurity that was there during growth may be bonded otherwise. The search can move the defect by a bond or more, and to another place at each charge. Our plane-wave PAW DFT code relaxed each charge at fixed volume and spin, first in r²SCAN (500 eV) from distorted starts and from the neighbouring charges' structures, and then in HSE06 (450 eV) from the best of those, at the k-point (¼, ¼, ¼), with Γ too for the band edges. Spin–orbit coupling and zero-point motion are left out. Charged cells have Kumagai and Oba's correction, and vertical levels that of Gake et al., both in our own code, with the film's dielectric constants from perturbation theory in r²SCAN, at Γ in one to three of its cells.", "known_error": "In our tests, mostly on vacancies, H and main-group guests in oxides and nitrides, a site's thermodynamic level in HSE06 moved by 0.05 eV in VASP at the same structures (root mean square), by 0.2 in a cell four times as large, and by 0.2 with 60% more starts, which moved a mean of six sites by 0.1. Most hardly moved, and a few by 1 eV or more. Those starts moved HSE06's vertical levels by 0.4 eV, and formation energies in both HSE06 and r²SCAN by 0.2, apart from two sites in Si₃N₄. Where we compared them, HSE06's gaps of such cells lay from about 1.5 eV under measured ones (SiO₂ and AlN) to about 1 over (Nb₂O₅), so whether a level near an edge is in a real film's gap isn't settled.", "check_against_measurements": "In HSE06, eleven vertical levels in amorphous oxides were 0.9 eV from measured absorption, photoemission and detrapping energies (root mean square), which misses our bar of 0.6, though an absorption also has the attraction that these leave out. The error in a change was 1.2 eV, against 2.1 for predicting none. HSE06's thermodynamic levels in two silicate glasses failed against redox potentials in melts: under 80% of pairs were in order, and changes were worse than predicting none. A melt compensates each charge and these cells don't, and the errors follow the defect's charge, by about 1 eV for each unit.", "definitions": "A level is the Fermi level at which two relaxed charges are equal in energy, whatever barrier lies between them. A vertical level keeps the atoms of its first charge, and has no attraction between electron and hole. Each method's edges are its own highest filled and lowest empty levels of the same cell with nothing added. They can be tail states, and they and the film's own traps can lie on the miscoordinated atoms that a fast quench leaves. U is the level at which a charge gains an electron less that at which it loses one. It is given only at sites where every carrier is on or beside the defect, and the spin on the Ag changes in both steps with no bond between anions made or broken, so its mean needn't be the difference of the mean levels. A carrier counts as spread if under about half of it lies in a sphere of 15 atoms' volume. So small a cell can't hold a shallow, hydrogen-like state. A state with no unpaired electron is spin-restricted. Each method has its own state of each charge, which is the lowest that it found, except that one with a spread carrier has to be 0.7 eV lower to count, and one with a carrier trapped elsewhere 0.5 eV. Charges that weren't tried can be lower, as the film itself can trap further carriers. A bond is any contact within 0.45 Å of the covalent radii's sum that no third atom bridges at over 80°. Formation energies have the Fermi level at the method's own valence edge, and exchange atoms with fcc Ag. They leave out what the glass itself gained, where undoing the defect shows a gain. If the Ag held all the change, its formal valence would be the charge. An atom's spin or share is that in its Voronoi cell.", "charges_tried": ["+2", "+1", "0", "−1"], "charges_left_out_as_too_large_for_the_cell": ["+3"], "site": "5 of 6", "place_angstrom": [7.89, 11.47, 4.09], "the_host_cells_atoms_by_number_of_bonds_in_r2scan": {"Ge": {"4": 36}, "O": {"2": 72}}, "structure_before_relaxing_made_from_the_r2scan_host": {"lattice_angstrom": [[12.326, -0.205, -0.277], [-0.206, 11.805, -0.128], [-0.279, -0.127, 11.4]], "positions_angstrom": {"Ge1": [4.34, 6.1, 3.84], "Ge2": [3.3, 0.14, 9.24], "Ge3": [2.19, 4.35, 8.9], "Ge4": [5.08, 2.06, 2.57], "Ge5": [4.16, 5.97, 7.0], "Ge6": [8.89, 7.92, 3.61], "Ge7": [11.45, 9.47, 8.55], "Ge8": [5.05, 1.23, 6.77], "Ge9": [4.36, 2.43, 10.8], "Ge10": [7.1, 5.72, 4.65], "Ge11": [1.97, 9.57, 7.82], "Ge12": [6.59, 3.94, 7.17], "Ge13": [1.63, 4.59, 3.51], "Ge14": [11.07, 9.94, 3.8], "Ge15": [8.91, 7.89, 9.43], "Ge16": [0.25, 2.47, 1.56], "Ge17": [8.96, 4.91, 8.85], "Ge18": [4.72, 11.15, 3.91], "Ge19": [4.97, 8.71, 7.75], "Ge20": [1.49, 6.27, 11.2], "Ge21": [6.52, 8.93, 5.05], "Ge22": [4.21, 7.78, 1.2], "Ge23": [-0.07, 11.8, -0.16], "Ge24": [9.91, 2.14, 8.42], "Ge25": [1.78, 11.07, 4.94], "Ge26": [0.57, 1.84, 8.25], "Ge27": [-0.16, 6.57, 2.27], "Ge28": [1.33, 9.04, 0.97], "Ge29": [6.85, 10.15, 9.62], "Ge30": [10.08, 4.5, 0.68], "Ge31": [7.22, 1.48, 10.13], "Ge32": [10.77, -0.15, 6.56], "Ge33": [2.85, 2.35, 4.96], "Ge34": [10.52, 0.23, 1.87], "Ge35": [8.05, 2.21, 1.78], "Ge36": [7.4, 8.48, 0.58], "O37": [3.23, 10.33, 4.32], "O38": [3.37, 3.57, 9.93], "O39": [3.03, 5.42, 2.92], "O40": [0.95, 1.52, 0.26], "O41": [9.11, 6.57, 8.31], "O42": [0.83, 5.72, 1.1], "O43": [0.9, 7.92, 10.92], "O44": [11.26, 3.22, 0.68], "O45": [4.82, 0.31, 2.57], "O46": [10.51, 10.1, 7.22], "O47": [8.13, 7.38, 10.91], "O48": [8.25, 8.95, 4.89], "O49": [11.92, 1.11, 2.44], "O50": [7.26, 4.5, 8.68], "O51": [7.61, 4.64, 5.91], "O52": [4.96, 4.43, 6.87], "O53": [0.27, 5.69, 3.72], "O54": [1.84, 3.76, 5.03], "O55": [7.19, -0.01, 9.24], "O56": [3.48, 6.52, 0.2], "O57": [4.59, 0.12, 8.04], "O58": [5.86, 2.55, 9.88], "O59": [3.05, 9.11, 1.33], "O60": [0.45, 8.76, 8.11], "O61": [2.81, 5.73, 8.04], "O62": [5.49, 0.42, 5.3], "O63": [8.57, 6.21, 3.86], "O64": [5.26, 9.51, 9.26], "O65": [1.95, 0.91, 4.52], "O66": [11.51, 1.82, 9.05], "O67": [6.77, 2.4, 2.94], "O68": [8.04, 8.41, 2.18], "O69": [6.19, 7.2, 5.11], "O70": [1.93, 1.17, 9.05], "O71": [0.47, 10.14, 4.3], "O72": [5.85, 9.59, 6.51], "O73": [3.6, 6.4, 5.4], "O74": [4.69, 7.49, 2.85], "O75": [10.52, 8.55, 9.69], "O76": [5.76, 5.04, 3.75], "O77": [10.76, 0.04, 0.12], "O78": [9.85, 3.79, 7.83], "O79": [0.74, 10.65, 0.89], "O80": [4.7, 2.92, 1.1], "O81": [6.48, 2.19, 7.13], "O82": [3.96, 0.72, 10.73], "O83": [5.35, 7.01, 7.78], "O84": [0.32, 8.25, 2.21], "O85": [8.77, 2.19, 9.74], "O86": [7.5, 10.12, -0.07], "O87": [5.73, 8.04, 0.39], "O88": [-0.04, 0.96, 6.87], "O89": [5.91, 9.89, 3.72], "O90": [9.18, 1.11, 2.51], "O91": [10.6, 8.24, 3.83], "O92": [9.54, 0.94, 7.18], "O93": [7.43, 1.29, 0.43], "O94": [7.95, 9.15, 8.67], "O95": [2.52, 10.31, 9.31], "O96": [3.27, 8.54, 7.31], "O97": [9.59, 4.95, 10.46], "O98": [1.19, 3.42, 7.83], "O99": [1.78, 10.89, 6.68], "O100": [1.07, 5.17, 9.96], "O101": [1.54, 3.29, 2.34], "O102": [10.51, 5.95, 1.6], "O103": [3.54, 2.09, 6.54], "O104": [10.4, 10.38, 2.26], "O105": [-0.26, 11.12, 9.6], "O106": [10.32, 11.2, 4.77], "O107": [8.61, 3.82, 1.36], "O108": [4.12, 2.75, 3.84], "Ag109": [7.89, 11.47, 4.09]}}, "gap_in_hse06_ev": 5.19, "gap_in_r2scan_ev": 3.9, "levels": [{"charges": "+2/+1", "above_valence_edge_in_hse06_ev": -0.09, "below_conduction_edge_in_hse06_ev": 5.28, "above_valence_edge_in_r2scan_ev": -0.54, "notes_on_hse06": ["Here it lies below the valence edge, so charge +2 is at best metastable."]}, {"charges": "+1/0", "above_valence_edge_in_hse06_ev": 4.74, "below_conduction_edge_in_hse06_ev": 0.46, "above_valence_edge_in_r2scan_ev": 3.66, "notes_on_hse06": ["Here a carrier lies mainly on the film's atoms beyond the defect's first neighbours at charge 0, in a trap that the film has anyway or that the defect made."]}, {"charges": "0/−1", "above_valence_edge_in_hse06_ev": 4.06, "below_conduction_edge_in_hse06_ev": 1.14, "above_valence_edge_in_r2scan_ev": 3.13, "notes_on_hse06": ["Here a carrier lies mainly on the film's atoms beyond the defect's first neighbours at charge 0, in a trap that the film has anyway or that the defect made."]}, {"charges": "+1/−1", "above_valence_edge_in_hse06_ev": 4.4, "below_conduction_edge_in_hse06_ev": 0.8, "above_valence_edge_in_r2scan_ev": 3.39}], "vertical_levels": [{"from_charge": "+2", "to_charge": "+1", "above_valence_edge_in_hse06_ev": 1.41, "below_conduction_edge_in_hse06_ev": 3.79}, {"from_charge": "−1", "to_charge": "0", "above_valence_edge_in_hse06_ev": 1.81, "below_conduction_edge_in_hse06_ev": 3.39}], "states_in_hse06": [{"charge": "+2", "unpaired_electrons": 1, "carriers": "on or beside the defect", "formation_energy_in_r2scan_ev": -1.31, "correction_included_in_hse06_ev": 1.61, "bonds_of_the_added_Ag": "O at 2.13, O at 2.20, O at 2.24, O at 2.35 Å", "atoms_with_most_spin": [{"atom": "Ag109", "spin": 0.52}, {"atom": "O48", "spin": 0.19, "from_the_added_atom_angstrom": 2.1, "bonds": "Ge at 1.80, Ge at 1.86, Ag at 2.13 Å"}, {"atom": "O106", "spin": 0.11, "from_the_added_atom_angstrom": 2.2, "bonds": "Ge at 1.80, Ge at 1.83, Ag at 2.24 Å"}], "unpaired_electrons_tried_in_either_method": [1], "starts": {"HSE06": 1, "r²SCAN": 11}, "largest_force_ev_per_angstrom": 0.029, "relaxed_positions_of_atoms_that_moved_over_0.15_angstrom": {"Ge16": [0.2, 2.56, 1.45], "O41": [9.14, 6.55, 8.47], "O44": [11.4, 3.41, 0.37], "O47": [8.19, 7.46, 11.02], "O49": [11.66, 1.38, 2.37], "O51": [7.66, 4.52, 5.76], "O52": [5.03, 4.45, 6.64], "O68": [8.1, 8.65, 2.22], "O69": [6.34, 7.15, 5.16], "O78": [9.89, 3.86, 7.95], "O89": [6.06, 10.03, 3.79], "O90": [8.99, 0.73, 2.56], "O92": [9.55, 1.05, 7.05], "O97": [9.02, 4.8, 10.66], "O107": [8.96, 3.6, 1.77], "Ag109": [8.22, 10.96, 3.85]}}, {"charge": "+1", "unpaired_electrons": 0, "carriers": "on or beside the defect", "lowest_of_the_charges_tried_at_fermi_levels": "below 4.40 eV", "formation_energy_in_r2scan_ev": -1.85, "correction_included_in_hse06_ev": 0.53, "bonds_of_the_added_Ag": "O at 2.53 Å", "unpaired_electrons_tried_in_either_method": [0, 2], "starts": {"HSE06": 1, "r²SCAN": 14}, "largest_force_ev_per_angstrom": 0.018, "relaxed_positions_of_atoms_that_moved_over_0.15_angstrom": {"O46": [10.46, 10.22, 7.33], "O92": [9.56, 1.07, 6.97], "Ag109": [7.77, 13.12, 4.89]}}, {"charge": "0", "unpaired_electrons": 1, "carriers": "some trapped elsewhere in the film", "formation_energy_in_r2scan_ev": 1.81, "bonds_of_the_added_Ag": "O at 2.53 Å", "atoms_with_most_spin": [{"atom": "Ge14", "spin": 0.5, "from_the_added_atom_angstrom": 4.2, "bonds": "O at 1.78, O at 1.79, O at 1.90, O at 2.26 Å"}, {"atom": "O106", "spin": 0.12, "from_the_added_atom_angstrom": 2.6, "bonds": "Ge at 1.73, Ge at 1.90 Å"}, {"atom": "O91", "spin": 0.11, "from_the_added_atom_angstrom": 5.8, "bonds": "Ge at 1.74, Ge at 1.95, Ge at 2.26 Å"}], "other_minima": [{"uncorrected_energy_over_this_in_hse06_ev": 0.32, "unpaired_electrons": 1, "carriers": "some spread over the cell"}, {"uncorrected_energy_over_this_in_hse06_ev": 0.6, "unpaired_electrons": 1, "carriers": "on or beside the defect"}], "unpaired_electrons_tried_in_either_method": [1], "starts": {"HSE06": 3, "r²SCAN": 16}, "largest_force_ev_per_angstrom": 0.015, "relaxed_positions_of_atoms_that_moved_over_0.15_angstrom": {"Ge3": [2.18, 4.48, 9.07], "Ge6": [8.96, 7.53, 3.25], "Ge10": [6.98, 5.61, 4.55], "Ge13": [1.41, 4.66, 3.54], "Ge14": [10.93, 9.83, 4.1], "Ge19": [5.08, 8.71, 7.57], "Ge20": [1.26, 6.27, 11.44], "Ge21": [6.7, 8.81, 4.87], "Ge23": [-0.1, 11.74, -0.01], "Ge27": [-0.45, 6.78, 2.54], "Ge34": [10.5, 0.12, 2.05], "Ge36": [7.3, 8.34, 0.41], "O39": [2.82, 5.49, 3.0], "O42": [0.48, 5.82, 1.27], "O43": [0.82, 7.94, 11.07], "O46": [10.67, 10.21, 7.26], "O47": [8.04, 7.33, 10.69], "O48": [8.42, 8.65, 4.56], "O51": [7.48, 4.57, 5.85], "O52": [4.87, 4.4, 7.02], "O53": [0.04, 5.68, 3.85], "O56": [3.27, 6.46, 0.38], "O61": [2.81, 5.84, 8.19], "O63": [8.43, 5.91, 3.66], "O64": [5.33, 9.51, 9.09], "O68": [7.92, 8.13, 1.99], "O71": [0.37, 10.28, 4.26], "O72": [6.09, 9.49, 6.37], "O76": [5.57, 4.98, 3.75], "O77": [10.74, -0.09, 0.31], "O79": [0.75, 10.66, 1.04], "O84": [0.61, 8.21, 2.42], "O86": [7.4, 10.01, -0.14], "O87": [5.63, 7.87, 0.3], "O88": [-0.01, 1.12, 6.89], "O91": [10.68, 7.73, 3.3], "O94": [8.06, 9.25, 8.61], "O96": [3.37, 8.64, 7.16], "O98": [1.24, 3.54, 7.95], "O100": [1.01, 5.15, 10.15], "O101": [1.38, 3.36, 2.36], "O102": [10.3, 5.95, 1.6], "O104": [10.27, 10.3, 2.51], "O105": [-0.24, 11.08, 9.75], "O106": [10.19, 11.41, 4.86], "Ag109": [7.92, 12.63, 4.79]}}, {"charge": "−1", "unpaired_electrons": 0, "carriers": "on or beside the defect", "lowest_of_the_charges_tried_at_fermi_levels": "above 4.40 eV", "formation_energy_in_r2scan_ev": 4.94, "correction_included_in_hse06_ev": 0.01, "bonds_of_the_added_Ag": "O at 2.26, Ge at 2.42 Å", "unpaired_electrons_tried_in_either_method": [0], "starts": {"HSE06": 1, "r²SCAN": 16}, "largest_force_ev_per_angstrom": 0.045, "relaxed_positions_of_atoms_that_moved_over_0.15_angstrom": {"Ge3": [2.5, 4.16, 8.92], "Ge4": [4.81, 2.03, 2.41], "Ge6": [8.84, 8.12, 3.61], "Ge8": [4.95, 1.19, 6.62], "Ge9": [4.57, 2.34, 10.83], "Ge12": [6.52, 3.9, 7.04], "Ge13": [1.46, 4.55, 3.48], "Ge14": [10.88, 10.37, 3.51], "Ge16": [-0.2, 2.56, 1.45], "Ge17": [8.74, 4.92, 8.89], "Ge18": [4.49, 11.1, 3.77], "Ge20": [1.66, 5.96, 11.29], "Ge22": [4.31, 7.58, 1.15], "Ge23": [-0.19, 11.58, -0.1], "Ge24": [10.02, 2.23, 8.55], "Ge25": [1.56, 11.06, 4.89], "Ge26": [0.7, 1.8, 8.38], "Ge28": [1.47, 8.85, 0.77], "Ge31": [7.63, 1.38, 10.71], "Ge33": [2.66, 2.32, 4.93], "Ge34": [10.19, 0.05, 1.59], "Ge35": [8.17, 2.4, 2.41], "O37": [2.93, 10.38, 4.01], "O38": [3.93, 3.33, 9.53], "O39": [3.03, 5.14, 2.98], "O40": [0.6, 1.36, 0.46], "O41": [8.81, 6.59, 8.35], "O42": [1.0, 5.66, 1.28], "O43": [1.05, 7.56, 10.84], "O44": [11.38, 3.65, 0.27], "O47": [8.32, 7.59, 11.05], "O48": [8.14, 9.14, 4.87], "O49": [10.74, 1.7, 2.0], "O50": [7.13, 4.31, 8.61], "O55": [7.25, 0.08, 9.61], "O56": [3.64, 6.23, 0.26], "O58": [6.31, 2.51, 10.77], "O59": [3.18, 8.93, 1.13], "O62": [5.33, 0.29, 5.19], "O63": [8.65, 6.42, 4.06], "O65": [1.71, 0.92, 4.53], "O66": [11.64, 1.97, 9.1], "O67": [6.41, 2.63, 2.29], "O68": [7.71, 8.19, 2.29], "O70": [2.02, 1.15, 9.29], "O71": [0.08, 10.22, 4.72], "O74": [4.59, 7.34, 2.84], "O75": [10.6, 8.42, 9.51], "O77": [10.58, -0.44, -0.08], "O78": [9.82, 3.88, 7.99], "O79": [1.04, 10.45, 0.39], "O80": [4.08, 2.74, 0.97], "O81": [6.38, 2.17, 6.87], "O82": [4.3, 0.61, 10.62], "O84": [0.43, 8.27, 2.06], "O85": [8.97, 2.17, 9.93], "O86": [7.29, 10.12, 0.08], "O87": [5.8, 7.8, 0.31], "O88": [0.12, 0.85, 7.04], "O89": [5.65, 9.8, 3.69], "O90": [9.39, -0.95, 2.76], "O91": [10.47, 8.61, 3.49], "O92": [9.69, 1.08, 7.25], "O93": [8.43, 1.1, 0.95], "O94": [7.98, 9.27, 8.81], "O97": [9.12, 5.08, 10.56], "O98": [1.41, 3.31, 7.86], "O99": [2.03, 10.89, 6.58], "O100": [1.45, 4.64, 10.22], "O101": [1.02, 3.15, 2.53], "O102": [10.56, 6.08, 1.5], "O104": [11.59, 11.13, 2.09], "O106": [10.27, 11.54, 4.82], "O107": [8.69, 3.91, 1.57], "O108": [3.98, 2.61, 3.82], "Ag109": [8.7, 13.08, 4.3]}}]}